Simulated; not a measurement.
{"formula": "BaCu2P2Se6", "space_group": "P-1", "property": "refractive index and optical absorption", "method": {"name": "r²SCAN+rVV10 by independent particles, moved to HSE06's gap, without excitons, local fields, phonons or spin–orbit coupling", "program": "dft", "known_error": "In our tests on 54 crystals with direct gaps over 1.2 eV, it missed the refractive index measured below the gap by 3% on average, while Abbe numbers were about a quarter too high, and absorption near the edge was often only half the measured."}, "notes": ["Local fields, which are strong in a molecule or a molecular ion, would lower the index most along its bonds, and can halve the birefringence.", "The onsets share the error of HSE06's gap. In our tests on 80 compounds of Cu or Ag, HSE06 missed the measured gap by 0.35 eV on average, and was usually too narrow.", "Coordinates of k are in the reciprocal axes of the conventional cell.", "The remaining notes are on the crystal's structure and ground state.", "r²SCAN+rVV10 puts Cu's and Ag's filled d levels too high, so such a compound's gap is typically 0.6 to 1.1 eV too narrow, and can close."], "values": {"refractive_index_at_long_wavelengths": 2.68, "electronic_permittivity": 7.17, "refractive_index_at_589_nm": 3.05, "refractive_index_at_589_nm_by_polarisation": {"at 49° from c": 2.74, "at 31° from a": 2.91, "at 32° from b": 3.45}, "birefringence_at_long_wavelengths": 0.48, "birefringence_at_589_nm": 0.702, "abbe_number": null, "onset_of_direct_absorption_at_1_per_μm_eV": 2.25, "onset_above_band_gap_eV": 0.25, "onset_of_direct_absorption_at_10_per_μm_eV": 2.64, "direct_absorption_at_589_nm_per_μm": 0, "efficiency_of_an_ideal_solar_cell_0.5_μm_thick_by_direct_absorption_percent": 15.3}, "structure": {"cell": {"a": 6.338, "b": 6.912, "c": 7.337, "alpha": 101.7, "beta": 106.45, "gamma": 105.33}, "sites": [["Ba", "1a", 0, 0, 0], ["Cu", "2i", 0.1659, 0.9255, 0.5514], ["P", "2i", 0.111, 0.4696, 0.6348], ["Se", "2i", 0.1386, 0.6731, 0.2402], ["Se", "2i", 0.2857, 0.2625, 0.5156], ["Se", "2i", 0.3554, 0.7975, 0.8164]], "relaxed_in": "r²SCAN+rVV10", "starting_structure": "a calculated one from the Alexandria database"}, "ground_state": {"method": "r²SCAN+rVV10", "program": "dft", "energy_above_hull_meV_per_atom": 107, "magnetic_order": "none"}, "notes_on_the_results": {"notes": ["Every transition is moved up by 0.65 eV, which makes the least direct gap 2.18 eV, as in HSE06. The band gap in HSE06 is 2.00 eV, and without phonons nothing is absorbed between the two.", "The transition across r²SCAN+rVV10's least direct gap, at the zone-boundary point k = (0, 0.5, 0), is weak: its Kane energy 2|p|²/m is 0.19 eV, as a mean over polarisations. The first transition at that point whose mean Kane energy is 1 eV or more lies 1.37 eV higher.", "Some polarisation reaches 1 per μm at 2.21 eV, and at 2.31 eV all of them do, a spread of 0.10 eV. The first polarisation lies at 30° from c and the last at 51° from a, 79° apart.", "Up to 9 eV, the mean ε₂, smoothed by 0.1 eV, has peaks of 8.1 at 4.8 eV and 6.9 at 6.8 eV.", "The mean index rises by 0.4747 from 656 to 486 nm, for an Abbe number of 4.3, which doesn't count, since the crystal absorbs at or near those wavelengths.", "Sunlight (AM1.5G) offers 14.7 mA/cm² above the band gap of 2.00 eV, of which a film 500 nm thick on a mirror, with no reflection at its front, absorbs 9.9 by direct transitions. With only the radiative loss of a perfect absorber with that gap, a film's efficiency would be 15.3%."]}, "run_times": {"this_property": ["HSE06 single point with band energies (11 atoms, 75 k-points, bands at 9 k-points): 31 s on 32 vCPUs (AMD EPYC).", "r²SCAN+rVV10 single point with independent-particle optics (11 atoms, 72 k-points, 36-point k-mesh for the optics, 134 bands, k·p interpolation between the k-points): 28 s on 16 vCPUs (AMD EPYC).", "r²SCAN+rVV10 single point with independent-particle optics (11 atoms, 72 k-points, 1 k-point for the optics, 25 empty bands): 20 s on 16 vCPUs (AMD EPYC).", "Together these used 29 vCPU-minutes."]}}